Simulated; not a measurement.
{"formula": "MnTaWO6", "space_group": "P4_2nm", "property": "effective masses", "method": {"name": "r²SCAN+U without spin–orbit coupling or phonons, as the bare bands' conductivity masses, averaged over each edge's carriers at 300 K", "program": "The DFT code and BoltzTraP2 26.3.1", "known_error": "We have no test on magnets, whose masses depend strongly on the functional and the U."}, "notes": ["A carrier's mass is the harmonic mean over directions.", "The distance to the next band is the least at one k-point, among the states within 0.1 eV of the edge.", "Spin–orbit coupling on its heavy atoms can change the masses markedly.", "The moments are held in their order, which a real crystal may have lost at 300 K. Another order, even of nearly the same energy, can halve or double a heavy mass.", "Values are capped at 50 mₑ. A heavier mass is only rough, and the interpolation's noise can make it far too light.", "These masses can depend strongly on the U, and with the same U two codes differed by a quarter in one of our tests. Real carriers in such a crystal may hop as small polarons, which are left out.", "The remaining notes are on the crystal's structure and ground state.", "The gap in r²SCAN+U may be too narrow, but a U on Mo or W can also open a gap in a crystal that is really a metal.", "The magnetic orders were compared without spin–orbit coupling, which is strong on W, and can change which is lowest.", "r²SCAN+U can choose the wrong magnetic order, or give one to a crystal that really has none."], "caution": "The crystal's structure or ground state is in some doubt; see the notes after the results.", "structure": {"cell": {"a": 4.717, "c": 9.438}, "sites": [["Mn", "2a", 0, 0, 0], ["Ta", "2a", 0, 0, 0.3395], ["W", "2a", 0, 0, 0.6681], ["O", "4c", 0.1873, 0.1873, 0.5009], ["O", "4c", 0.2081, 0.2081, 0.8233], ["O", "4c", 0.2141, 0.2141, 0.1831]], "relaxed_in": "r²SCAN+U (U = 1.7 eV on Mn and 3 eV on W)", "starting_structure": "a calculated one from the Alexandria database"}, "values": {"electron_mass_mₑ": 2.8, "electron_masses_by_direction_mₑ": {"in the ab plane": 2.0, "along c": 12}, "electron_density_of_states_mass_mₑ": 5.7, "effective_density_of_conduction_states_at_300_K_per_cm3": 3.4e+20, "distance_to_the_next_conduction_band_of_its_spin_eV": 0.0, "hole_mass_mₑ": 2.4, "hole_masses_by_direction_mₑ": {"in the ab plane": 1.6, "along c": "over 50"}, "hole_density_of_states_mass_mₑ": 6.8, "effective_density_of_valence_states_at_300_K_per_cm3": 4.5e+20, "distance_to_the_next_valence_band_of_its_spin_eV": 0.04}, "ground_state": {"method": "r²SCAN+U", "program": "dft", "energy_above_hull_meV_per_atom": 28, "magnetic_order": "antiferromagnetic"}, "notes_on_the_results": {"notes": ["Holes: 1.58 mₑ in the ab plane and 170 along c, with a harmonic mean of 2.36. Their density-of-states mass, with all bands and valleys, is 6.81 mₑ. At the edge's own wavevector, the next band of its spin lies 0.19 eV lower. Among the states within 0.1 eV of the edge, that vertical distance falls to about 0.04 eV.", "The magnetic cell is twice as large as the crystal's primitive cell. That folds the bands, so the next band can be the same one, brought from another wavevector.", "The remaining notes are on the crystal's structure and ground state.", "The ground state's band edges weren't searched for again with spin–orbit coupling, so its gap with that may be too wide."]}, "run_times": {"this_property": ["r²SCAN+U single point with band energies, 7 runs (36 atoms, 100 k-points, spin-polarised): from 28 s (bands at 2 k-points) to 5.5 min (bands at 320 k-points) on 16 vCPUs (AMD EPYC), summing to 19 min.", "BoltzTraP2, band interpolation and Boltzmann transport (36 atoms, 16 bands, 391 irreducible k-points): 15 s on 4 vCPUs (AMD EPYC).", "Together these used 5.1 vCPU-hours."]}}